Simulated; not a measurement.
{"formula": "AgCuGa2Se4", "space_group": "I-4", "property": "refractive index and optical absorption", "method": {"name": "r²SCAN by independent particles, moved to HSE06's gap, without excitons, local fields, phonons or spin–orbit coupling", "program": "dft", "known_error": "In our tests on 54 crystals with direct gaps over 1.2 eV, it missed the refractive index measured below the gap by 3% on average, while Abbe numbers were about a quarter too high, and absorption near the edge was often only half the measured."}, "notes": ["The onsets share the error of HSE06's gap. In our tests on 80 compounds of Cu or Ag, HSE06 missed the measured gap by 0.35 eV on average, and was usually too narrow.", "The remaining notes are on the crystal's structure and ground state.", "r²SCAN puts Cu's and Ag's filled d levels too high, so such a compound's gap is typically 0.6 to 1.1 eV too narrow, and can close."], "caution": "Some of these results are doubtful; see the notes after them.", "values": {"refractive_index_at_long_wavelengths": 2.79, "electronic_permittivity": 7.76, "refractive_index_at_589_nm": 3.07, "refractive_index_at_589_nm_by_polarisation": {"across c": 3.1, "along c": 3.0}, "birefringence_at_long_wavelengths": 0.02, "birefringence_at_589_nm": 0.099, "abbe_number": null, "onset_of_direct_absorption_at_1_per_μm_eV": 1.43, "onset_above_band_gap_eV": 0.12, "onset_of_direct_absorption_at_10_per_μm_eV": 2.54, "direct_absorption_at_589_nm_per_μm": 6.1, "efficiency_of_an_ideal_solar_cell_0.5_μm_thick_by_direct_absorption_percent": 30.4}, "structure": {"cell": {"a": 5.786, "c": 11.139}, "sites": [["Ag", "2a", 0, 0, 0], ["Cu", "2c", 0, 0.5, 0.25], ["Ga", "2b", 0, 0, 0.5], ["Ga", "2d", 0, 0.5, 0.75], ["Se", "8g", 0.2351, 0.2361, 0.3682]], "relaxed_in": "r²SCAN", "starting_structure": "a calculated one from the Materials Project"}, "ground_state": {"method": "r²SCAN", "program": "dft", "energy_above_hull_meV_per_atom": 11, "magnetic_order": "none"}, "notes_on_the_results": {"notes": ["Every transition is moved up by 0.73 eV, which makes the least direct gap 1.31 eV, as in HSE06. That is also its band gap.", "The transition across r²SCAN's least direct gap, at Γ, is allowed: its Kane energy 2|p|²/m is 2.1 eV, as a mean over polarisations (0.00 across c and 6.4 along c).", "Some polarisation reaches 1 per μm at 1.32 eV, and at 1.48 eV all of them do, a spread of 0.16 eV. By axis, it is first reached at 1.48 eV across c and 1.32 eV along c.", "Up to 8 eV, the mean ε₂, smoothed, has peaks of 7.2 at 3.0 eV and 9.1 at 6.6 eV.", "Light of 589 nm lies above the direct gap, so the index there is the real part of a complex one, which we haven't tested and which can change fast with the wavelength. The mean index rises by 0.2202 from 656 to 486 nm, for an Abbe number of 9.4, which doesn't count, since the crystal absorbs at or near those wavelengths.", "Sunlight (AM1.5G) offers 35.7 mA/cm² above the band gap of 1.31 eV, of which a film 500 nm thick on a mirror, with no reflection at its front, absorbs 32.7. With only the radiative loss of a perfect absorber with that gap, a film's efficiency would be 30.4%. That is as uncertain as the absorption near the edge.", "The shift exceeds the gap that it corrects, so the strength of the absorption near the edge is uncertain."]}, "run_times": {"this_property": ["HSE06 single point with band energies (8 atoms, 75 k-points, bands at 1 k-point): 63 s on 16 vCPUs (AMD EPYC).", "r²SCAN single point with independent-particle optics, 2 runs (8 atoms, 6×6×6 k-mesh): 34 s (1 k-point for the optics, 13 empty bands) and 2.6 min (36 empty bands) on 4 vCPUs.", "Together these used 29 vCPU-minutes."]}}